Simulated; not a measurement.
{"formula": "BiCuPtS3", "space_group": "P2_12_12_1", "property": "point defect", "of": {"defect": "Cu on Pt's site"}, "method": {"name": "DD-RSH-CAM supercell at one k-point, with the atoms held where r²SCAN left them after a search in PBEsol, and corrected for its size", "program": "VASP 6.6.1, with our DFT code for the band gap and the permittivities, and pydefect 0.10.1 for the correction"}, "notes": ["Charges from +1 to −3 were calculated, in a supercell of 96 atoms whose images lie 12.6 Å apart. There, at one mean-value k-point, away from Γ, VASP relaxed 13 defect structures with PBEsol, and then, with r²SCAN, the best at each charge that the defect held. A relaxation stops, often at its first step in the second functional, once it is predicted to gain under 4 meV more in the first or 8 meV in the second, and that gain is counted. One that runs out of steps may have up to 50 meV left. The size correction (after Kumagai and Oba) uses a static permittivity of 26 to 30 by axis.", "Where Cu has a partly filled d or f shell, its levels are less sure, since its structures and spins come from semilocal functionals, and a hybrid too can misplace such a shell. This method has missed carriers that trap themselves on low-spin Co in its oxides, so it may miss one on Pt here, and a level near a band edge may in truth be deeper.", "Only the nearest neighbours are listed, so longer bonds may be left out.", "The remaining notes are on the crystal's structure and ground state.", "The ground state's band edges weren't searched for again with spin–orbit coupling, so its gap with that may be too wide. The ground state's two gaps alone don't show whether spin–orbit coupling has inverted the bands.", "r²SCAN puts Cu's and Ag's filled d levels too high, so such a compound's gap is typically 0.6 to 1.1 eV too narrow, and can close.", "With spin–orbit coupling a gap in r²SCAN is usually too narrow, unless the bands are inverted, so it needn't be nearer the real one than the gap without."], "caution": "Some of these results are doubtful; see the notes after them.", "structure": {"cell": {"a": 4.951, "b": 7.755, "c": 12.642}, "sites": [["Bi", "4a", 0.0901, 0.1191, 0.1307], ["Cu", "4a", 0.0226, 0.119, 0.4389], ["Pt", "4a", 0.0049, 0.6324, 0.7496], ["S", "4a", 0.2342, 0.6357, 0.9127], ["S", "4a", 0.2392, 0.1266, 0.9109], ["S", "4a", 0.2379, 0.3809, 0.704]], "relaxed_in": "r²SCAN", "starting_structure": "a calculated one from the Materials Project"}, "values": {"host_band_gap_eV": 1.34, "stable_charges": [0, -1], "transition_levels": [{"charges": "0/-1", "above_valence_band_eV": 1.28, "below_conduction_band_eV": 0.06}]}, "ground_state": {"method": "r²SCAN", "program": "our DFT code", "energy_above_hull_meV_per_atom": 0, "magnetic_order": "none"}, "notes_on_the_results": {"notes": ["VASP then ran DD-RSH-CAM on four of the defect's structures and on the perfect cell, with the atoms held. Those are the states that were stable in r²SCAN or might become so, with any other spin that lay lowest in PBEsol but that neither of the two could hold, and the hybrid hasn't tested any other charge. The valence-band top is the perfect cell's highest level, moved by r²SCAN's step from its k-point to the true top, and the gap of 1.3 eV is DD-RSH-CAM's by our DFT code. These values leave out spin–orbit coupling, which narrows the ground state's gap by 0.21 eV. DD-RSH-CAM's share of exact exchange falls from 100% at short range to 6% at long range, which is the inverse of the crystal's electronic permittivity, and is half way between at 0.4 Å. Where a band edge is made of d levels whose shell isn't full, DD-RSH-CAM's gap can be far too wide: by 1 to 3 eV in the monoxides from MnO to NiO (Liu et al., 2020, J. Phys.: Condens. Matter 32, 015502). In our tests it is 0.7 eV too wide in TiO₂, whose shell is empty, and in LiCoO₂, whose cobalt has no moment, it is 6.5 eV where HSE06 gives 4.2. In our tests DD-RSH-CAM gives Cu₂O its measured gap, but makes those of CuCl, CuBr and CuI 0.5 to 0.8 eV too wide.", "As the Fermi level rises through the gap, the defect's charge goes from 0 to −1. (0/−1) lies 1.28 eV above the valence-band top and 0.06 eV below the conduction-band bottom. No positive state was found to be stable in the gap (though the crossing (+1/0) lies only 0.24 eV inside the valence band).", "Counting from the valence-band top, the study from r²SCAN's energies, in HSE06's gap of 1.3 eV, has (+1/0) at 0.55 eV; (0/−1) at 0.95 eV. That puts (+1/0) 0.73 eV and (0/−1) 0.33 eV below HSE06's conduction-band bottom. Not all of that study's levels are settled.", "At a charge of −1, it has 4 S at 2.33 to 2.39 Å, where Pt had 4 S at 2.35 Å. At a charge of 0, with one unpaired electron and 70% of the atoms' spin on one Cu, it has 4 S at 2.32 to 2.37 Å, where Pt had 4 S at 2.35 Å.", "The level (0/−1) lies so near the conduction-band bottom that the charge −1 may not be stable."], "on_the_method": {"known_error": "This sort of defect wasn't checked systematically, but donors' levels deeper than 0.1 eV were 0.4 eV from measured ones on average, and anion vacancies' 0.2 eV."}}, "run_times": {"this_property": ["Our DFT code, r²SCAN DFPT permittivity and Born charges with their ground state (24 atoms, 96 k-points, 288-point k-mesh for the density and further k-points of its own for the field's response): 5.6 min on 16 vCPUs (AMD EPYC).", "Our DFT code, RPA@r²SCAN dielectric matrix at one q-point with its ground state (24 atoms, 2 k-points, 2,025 empty bands, 150 eV screening cutoff): 95 s on 16 vCPUs (AMD EPYC).", "Our DFT code, DD-RSH-CAM single point (24 atoms, 54 k-points): 5.8 min on 32 vCPUs (AMD EPYC).", "Our DFT code, DD-RSH-CAM's screened stand-in single point with band energies (24 atoms, 54 k-points, bands at 7 k-points): 8.5 min on 32 vCPUs (AMD EPYC).", "Our DFT code, r²SCAN single point (24 atoms, 24 k-points): 28 s on 4 vCPUs (AMD EPYC).", "Our DFT code, HSE06 single point with band energies (24 atoms, 54 k-points, bands at 7 k-points): 7.6 min on 32 vCPUs (AMD EPYC).", "Our DFT code, r²SCAN single point with band energies (24 atoms, 48 k-points, bands at 4 k-points): 53 s on 4 vCPUs (AMD EPYC).", "Our DFT code, r²SCAN DFPT Γ-point phonons, permittivity and Born charges with their ground state (24 atoms, 96 k-points, 288-point k-mesh for the density and further k-points of its own for the field's response): 14 min on 16 vCPUs (AMD EPYC).", "pydefect, finite-size charge corrections, 22 runs: 2 to 4 s each on 4 vCPUs, summing to 56 s.", "Its runs, timed or not, include those on the perfect crystal, and the semilocal search for the defect's structures."]}}